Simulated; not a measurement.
{"formula": "C12H10Br3N2Sb", "space_group": "P-1", "property": "band gap under pressure", "method": {"name": "r²SCAN+rVV10, from cells of slightly less and more volume with the shape and atoms relaxed, at 0 K", "program": "dft", "known_error": "In our tests of r²SCAN on nine mostly stiff crystals without moments, the gap's dE/d ln V was on average 1.0 eV from the measured one and its dE/dP 7 meV per GPa, though a soft crystal's error per GPa can be many times that."}, "notes": ["Its molecules, chains or layers are only weakly bound to one another, so the modulus, and any slope per GPa, is rough.", "The slopes leave out spin–orbit coupling, which can change them.", "The remaining notes are on the crystal's structure and ground state.", "The gap in r²SCAN+rVV10 is typically 20 to 30% too narrow, by our tests."], "structure": {"cell": {"a": 9.009, "b": 9.096, "c": 9.814, "alpha": 67.01, "beta": 80.75, "gamma": 76.36}, "sites": [["N", "2i", 0.13, 0.0819, 0.2173], ["N", "2i", 0.2356, 0.2642, 0.735], ["H", "2i", 0.0357, 0.7435, 0.732], ["H", "2i", 0.091, 0.3612, 0.8775], ["H", "2i", 0.1455, 0.4262, 0.2586], ["H", "2i", 0.2675, 0.5275, 0.8865], ["H", "2i", 0.3095, 0.9191, 0.1651], ["H", "2i", 0.3295, 0.4975, 0.3166], ["H", "2i", 0.3941, 0.1797, 0.5927], ["H", "2i", 0.4122, 0.667, 0.4061], ["H", "2i", 0.4275, 0.6829, 0.8514], ["H", "2i", 0.5077, 0.0777, 0.1473], ["C", "2i", 0.0856, 0.2219, 0.2412], ["C", "2i", 0.1881, 0.3154, 0.2363], ["C", "2i", 0.202, 0.3605, 0.8147], ["C", "2i", 0.2792, 0.0324, 0.1844], ["C", "2i", 0.3015, 0.4526, 0.8195], ["C", "2i", 0.3446, 0.265, 0.2039], ["C", "2i", 0.3713, 0.2579, 0.6566], ["C", "2i", 0.3882, 0.1209, 0.1749], ["C", "2i", 0.4395, 0.4671, 0.2602], ["C", "2i", 0.4454, 0.4448, 0.7401], ["C", "2i", 0.4612, 0.3529, 0.2001], ["C", "2i", 0.4783, 0.3442, 0.6572], ["Sb", "2i", 0.0495, 0.0812, 0.7701], ["Br", "2i", 0.0943, 0.682, 0.4459], ["Br", "2i", 0.1817, 0.7729, 0.0213], ["Br", "2i", 0.2364, 0.9584, 0.5936]], "relaxed_in": "r²SCAN+rVV10", "starting_structure": "a measured one from the Crystallography Open Database"}, "values": {"gap_slope_with_pressure_meV_per_GPa": -134, "gap_slope_with_log_volume_eV": 1.65, "least_direct_gap_slope_with_log_volume_eV": 1.2, "hydrostatic_bulk_modulus_GPa": 12.3}, "ground_state": {"method": "r²SCAN+rVV10", "program": "dft", "energy_above_hull_meV_per_atom": 221, "band_gap_eV": 1.81, "band_gap_with_spin_orbit_eV": 1.78, "magnetic_order": "none"}, "notes_on_the_results": {"notes": ["With 2% less and more volume (steps of 0.02 in ln V), and the shape and atoms relaxed, the pressure changes by +0.26 and −0.23 GPa, which is a bulk modulus of 12.3 GPa. Each 1% of volume changes a by 0.19%, b by 0.17% and c by 0.53%, and the angles too.", "The r²SCAN+rVV10 gap changes by −34 meV when squeezed and by +32 meV when stretched, so dE/d ln V is 1.65 eV and dE/dP is −134.2 meV per GPa.", "The least direct gap changes by −25 meV when squeezed and by +23 meV when stretched, so its dE/d ln V is 1.20 eV and its dE/dP is −97.5 meV per GPa."]}, "run_times": {"this_property": ["r²SCAN+rVV10 relaxation in a fixed cell, 11 runs (56 atoms, 60 k-points): from 36 s (1 step) to 2.3 min (9 steps) on 16 vCPUs (AMD EPYC), summing to 15 min.", "r²SCAN+rVV10 single point with band energies, 3 runs (56 atoms, 18 k-points, bands at 66 k-points): 28 to 33 s each on 16 vCPUs (AMD EPYC), summing to 91 s.", "Together these used 4.5 vCPU-hours."]}}